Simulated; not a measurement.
{"formula": "Au12In5Si2", "space_group": "C2/m", "property": "relaxed structure and formation energy", "method": {"name": "r²SCAN", "program": "dft", "known_error": "On alloys and other crystals with few anions or none in our tests, it missed measured formation enthalpies by 0.05 eV per atom and volumes by 1.5% on average. Its competing phases and elements may have used any of our builds. Put on one zero, their energies agreed within 0.13 meV per atom in nine of ten, but about one magnetic run in fifty ended in another state."}, "notes": ["A learned potential took the relaxation's first steps, and DFT finished it. No distortion of lower symmetry was looked for, except any that an order of spins or orbitals brings, so the crystal may be unstable against one.", "The values with spin–orbit coupling rest on a further run, with no atom moved. All the others leave it out.", "The hull is built from a list of measured and predicted phases of these elements, in the same method. Most of those were relaxed by a learned potential and then loosely by DFT, which in a few left the potential's cell as it was.", "In our tests the cohesive energies of 22 transition metals missed by 0.4 eV per atom on average, and a compound carries its elements' errors in proportion.", "The states at the Fermi level are averaged over about 0.1 eV.", "A label such as Au1 counts that element's sites, in the structure's order.", "The formation energy is relative to fcc Au, tetragonal In and diamond Si.", "Our list of phases has no other structure of this formula, so none was compared."], "structure": {"cell": {"a": 12.343, "b": 8.869, "c": 7.066, "beta": 106.77}, "sites": [["Au", "4i", 0.1223, 0, 0.5736], ["Au", "4i", 0.4924, 0, 0.6994], ["Au", "8j", 0.1218, 0.2272, 0.2623], ["Au", "8j", 0.1501, 0.2427, 0.8419], ["In", "2a", 0, 0, 0], ["In", "4i", 0.2847, 0, 0.3634], ["In", "4i", 0.3247, 0, 0.9053], ["Si", "4h", 0, 0.2397, 0.5]], "relaxed_in": "r²SCAN", "before_relaxation": {"source": "a calculated one from the Alexandria database", "space_group": "C2/m", "cell": {"a": 12.531, "b": 8.939, "c": 7.1, "beta": 106.49}, "sites": [["Au", "4i", 0.1217, 0, 0.5704], ["Au", "4i", 0.4944, 0, 0.7037], ["Au", "8j", 0.1236, 0.2285, 0.2649], ["Au", "8j", 0.1481, 0.239, 0.8449], ["In", "2a", 0, 0, 0], ["In", "4i", 0.2867, 0, 0.365], ["In", "4i", 0.3222, 0, 0.905], ["Si", "4h", 0, 0.24, 0.5]]}}, "values": {"formation_energy_eV_per_atom": -0.104, "energy_above_hull_meV_per_atom": 52, "cohesive_energy_eV_per_atom": 3.39, "band_gap_eV": 0.0, "states_at_fermi_level_per_eV_per_atom": 0.23, "unenhanced_sommerfeld_coefficient_mJ_per_K2_per_mol_of_atoms": 0.54, "density_g_per_cm3": 13.42, "volume_Å3_per_atom": 19.49, "magnetic_order": "none", "formation_energy_with_spin_orbit_eV_per_atom": -0.109, "band_gap_with_spin_orbit_eV": 0.0, "states_at_fermi_level_with_spin_orbit_per_eV_per_atom": 0.23, "dimensions_of_bonding": 3, "is_polar": false, "nearest_neighbours_Å": {"Au–Si": 2.56, "Au–In": 2.79}, "neighbours": {"Au1": "2 Si at 2.57 Å, 2 In at 2.82 and 2.89 Å and 5 Au (2 at 2.82, 1 at 2.90 and 2 at 2.98 Å)", "Au2": "2 Si at 2.72 Å, 5 Au (2 at 2.85, 1 at 2.88 and 2 at 2.98 Å) and 4 In at 2.85 to 3.04 Å", "Au3": "1 Si at 2.56 Å, 4 In (1 at 2.79, 2 at 2.85 and 1 at 3.52 Å) and 5 Au at 2.85 to 3.22 Å", "Au4": "1 Si at 2.59 Å, 6 Au at 2.81 to 3.22 Å and 4 In at 2.86 to 3.24 Å", "In1": "8 Au (4 at 2.85 and 4 at 3.24 Å)", "In2": "9 Au (7 at 2.79 to 2.95 and 2 at 3.52 Å), 1 In at 3.41 Å and 2 Si at 3.44 Å", "In3": "9 Au at 2.85 to 3.04 Å and 1 In at 3.41 Å", "Si": "8 Au at 2.56 to 2.72 Å"}, "lowest_mixture_of_other_formulas": [{"formula": "AuIn", "space_group": "Cmcm", "share_of_atoms": 0.526, "formation_energy_eV_per_atom": -0.28, "structure_is_from": "our own calculations"}, {"formula": "Au4Si", "space_group": "I-42m", "share_of_atoms": 0.461, "formation_energy_eV_per_atom": -0.019, "structure_is_from": "OQMD"}, {"formula": "Si", "share_of_atoms": 0.013}], "energy_above_that_mixture_meV_per_atom": 52}, "notes_on_the_results": {"notes": ["No lower state came from starting with parallel spins."]}, "run_times": {"relaxation_and_ground_state": ["The learned potential PET-MAD, first guess at the structure, which DFT may not use (19 atoms): 14 s on 4 vCPUs (Intel Xeon).", "r²SCAN single point (19 atoms, 30 k-points, spin-polarised): 38 s on 4 vCPUs (Intel Xeon).", "r²SCAN single point, 4 runs (19 atoms): from 8 s (105 k-points, light settings) to 33 s (288 k-points) on 16 vCPUs (Intel Xeon), summing to 73 s.", "r²SCAN relaxation, 2 runs (19 atoms): 64 s (105 k-points, 6 steps) and 78 s (288 k-points, 5 steps) on 16 vCPUs (Intel Xeon).", "r²SCAN single point with band energies (19 atoms, 147 k-points, bands at 172 k-points): 56 s on 16 vCPUs (Intel Xeon).", "r²SCAN single point with density of states (19 atoms, 60 k-points, 480-point k-mesh for the density of states): 28 s on 16 vCPUs (Intel Xeon).", "r²SCAN+SOC single point with density of states (19 atoms, 60 k-points, 480-point k-mesh for the density of states): 93 s on 16 vCPUs (Intel Xeon).", "Together these used 1.8 vCPU-hours."]}}